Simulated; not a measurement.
{"formula": "Ti5AlPb2", "space_group": "I4/mcm", "property": "magnetic moments under pressure", "method": {"name": "r²SCAN, from cells of slightly less and more volume with the shape and atoms relaxed, at 0 K", "program": "dft", "known_error": "In our tests of r²SCAN on three strongly magnetic metals, the net moment's fall with pressure was within 12% of the measured one in two of them, but three times too small in YFe₂, and in 29 crystals whose d ln m/d ln V was 1 or more, another meta-GGA found no magnetic order in half, and typically differed by a factor of two in the rest."}, "notes": ["The values leave out spin–orbit coupling.", "The remaining notes are on the crystal's structure and ground state.", "r²SCAN can give a metal moments that are too large, or that the real one lacks, and can choose the wrong order."], "caution": "The crystal's structure or ground state is in some doubt; see the notes after the results.", "values": {"log_moment_slope_with_log_volume": 2.35, "hydrostatic_bulk_modulus_GPa": 105}, "structure": {"cell": {"a": 10.751, "c": 5.168}, "sites": [["Ti", "4b", 0, 0.5, 0.25], ["Ti", "16k", 0.0731, 0.2143, 0], ["Al", "4a", 0, 0, 0.25], ["Pb", "8h", 0.165, 0.665, 0]], "relaxed_in": "r²SCAN", "starting_structure": "a calculated one from the Materials Cloud three-dimensional crystals database, as copied in the data set Massive Atomic Diversity"}, "ground_state": {"method": "r²SCAN", "program": "dft", "energy_above_hull_meV_per_atom": 0, "magnetic_order": "antiferromagnetic", "kind_of_order_is_decided_in_this_method": false}, "notes_on_the_results": {"notes": ["With 2% less and more volume (steps of 0.02 in ln V), and the shape and atoms relaxed, in the same magnetic order, the pressure changes by +2.19 and −1.99 GPa, which is a bulk modulus of 105 GPa. Each 1% of volume changes a by 0.32% and c by 0.35%.", "The integral of the spin density's size, which is 0.48 μB per atom, changes by −4.60% when squeezed and by +4.78% when stretched, so d ln m/d ln V is 2.35.", "The remaining notes are on the crystal's structure and ground state.", "The magnetic order is undecided, since the lowest states are too close to rank with confidence."]}, "run_times": {"this_property": ["r²SCAN relaxation in a fixed cell, 5 runs (32 atoms, 160 k-points, spin-polarised): from 32 s (1 step) to 69 s (3 steps) on 16 vCPUs (AMD EPYC), summing to 4.7 min."]}}